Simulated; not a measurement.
{"formula": "LaRuGa", "space_group": "Pnma", "property": "optical response and colour of a metal", "method": {"name": "r²SCAN", "program": "dft", "known_error": "In our tests on 21 metals, its reflectance near 633 nm missed the measured one by 4 percentage points in the median, but by 19 to 28 in copper, TiN and AuAl₂, and in an earlier test by 38 in VN."}, "notes": ["The spectrum is that of independent particles, without local fields or spin–orbit coupling. The free electrons' damping isn't calculated, but taken as 0.1 eV. The transitions between bands are smeared by 0.1 eV, and their lifetimes, which would smooth peaks and dips, are left out.", "A reflectance is a flat surface's at normal incidence, and the colour is that of its mirror reflection in daylight. They and ε are means over polarisations. The film is free-standing and has that mean ε, and the sunlight is AM1.5G. The sphere is far smaller than the wavelength, and a value for a range is a mean over photon energy.", "r²SCAN misplaces the f levels of La, so the transitions from or to them are unreliable.", "The lowest plasmon is taken as the first energy at which ε₁ rises through zero with an ε₂ under 2, or under 5 if that zero is sharp. The strongest peak of energy loss can lie far higher. Over 8 eV ε₁ often grazes zero, so the plasmon can be many eV wide, and another zero could have counted. Its energy hasn't been tested against measurement."], "caution": "The crystal's structure or ground state is in some doubt; see the notes after the results.", "values": {"unscreened_plasma_energy_of_free_electrons_eV": 3.56, "least_unscreened_plasma_energy_over_polarisations_eV": 2.86, "polarisation_of_plasmon_and_onset": "along b", "lowest_plasmon_eV": 13.67, "interband_onset_eV": null, "reflectance_percent": {"450 nm": 59, "550 nm": 58, "633 nm": 60, "650 nm": 60}, "permittivity_at_633_nm": {"ε1": -3.7, "ε2": 25}, "interband_ε2": {"0.5 eV": 57, "0.75 eV": 49, "1 eV": 49, "1.25 eV": 45, "1.5 eV": 36, "2 eV": 24, "3 eV": 14, "5 eV": 7.4}, "plasmonic_quality_−ε1/ε2_at_633_nm": 0.15, "colour_CIELAB": {"L*": 81, "a*": 2, "b*": 1, "C*": 2}, "sunlight_absorbed_by_an_opaque_piece_percent": 38, "daylight_through_a_10_nm_film_percent": 20, "width_of_hyperbolic_range_eV": 0.0, "absorption_of_a_small_sphere_in_water_um2_per_um3": {"400 to 700 nm": 14, "700 to 1350 nm": 3.9}, "mean_interband_ε2_from_800_to_2500_nm": 47}, "structure": {"cell": {"a": 7.329, "b": 4.066, "c": 8.273}, "sites": [["La", "4c", 0.0236, 0.25, 0.1917], ["Ru", "4c", 0.2785, 0.25, 0.8738], ["Ga", "4c", 0.15, 0.25, 0.5603]], "relaxed_in": "r²SCAN", "starting_structure": "a guess, made by putting other elements into a known structure and scaling its cell"}, "ground_state": {"method": "r²SCAN", "program": "dft", "energy_above_hull_meV_per_atom": 99, "magnetic_order": "none"}, "notes_on_the_results": {"notes": ["The free electrons' plasma energy is 3.56 eV (3.5 along a, 4.2 along b and 2.9 along c). The plasmon is given for light polarised along b, where the crystal conducts best. That polarisation's ε₁ first rises through zero at 0.59 eV, but with an ε₂ of 63 that is too damped to count as a plasmon. The lowest zero that is sharp, or has little loss, is the plasmon at 13.67 eV.", "For light polarised along b, the ε₂ of the transitions between bands is already over 1 at 0.3 eV, the lowest energy that is looked at, so no onset is given. A clear window, in which it stays under 1 just above the plasmon, is looked for only where the plasmon lies under 5 eV.", "At 633 nm, by axis, ε is −4.5 + 25i along a, −14 + 28i along b and 7.3 + 22i along c. Depending on the polarisation, it reflects 60% along a, 69% along b and 51% along c, a contrast of 18 points.", "The absorption of a small sphere of it in water has no strong, clear peak between 0.5 and 5 eV, but rises to 73 μm² per μm³ by 5 eV. The sphere's plasmon needs ε₁ near −3.5 and a small ε₂.", "From 1.18 eV to 2.72 eV, ε₁ is negative for one polarisation and positive for another, and that is the widest of several such stretches. But to count as hyperbolic it has to be larger in size than ε₂ in both, and no such range is 0.05 eV wide. Within that stretch it comes nearest at 1.84 eV, where ε is −5.2 + 25i along a, −13 + 31i along b and 7.8 + 20i along c.", "The remaining notes are on the crystal's structure and ground state.", "The crystal lies 99 meV per atom above another structure of this formula, one built by analogy with a form of LaScGa, in space group P4/nmm."]}, "run_times": {"this_property": ["r²SCAN single point with independent-particle optics (12 atoms, 270 k-points, 135-point k-mesh for the optics, 223 bands, k·p interpolation between the k-points): 4.7 min on 4 vCPUs (Intel Xeon)."]}}